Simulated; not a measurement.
{"formula": "LaCu2AlSi", "space_group": "P4/nmm", "property": "optical response and colour of a metal", "method": {"name": "r²SCAN", "program": "dft", "known_error": "In our tests on 21 metals, its reflectance near 633 nm missed the measured one by 4 percentage points in the median, but by 19 to 28 in copper, TiN and AuAl₂, and in an earlier test by 38 in VN."}, "notes": ["The spectrum is that of independent particles, without local fields or spin–orbit coupling. The free electrons' damping isn't calculated, but taken as 0.1 eV. The transitions between bands are smeared by 0.1 eV, and their lifetimes, which would smooth peaks and dips, are left out.", "A reflectance is a flat surface's at normal incidence, and the colour is that of its mirror reflection in daylight. They and ε are means over polarisations. The film is free-standing and has that mean ε, and the sunlight is AM1.5G. The sphere is far smaller than the wavelength, and a value for a range is a mean over photon energy.", "r²SCAN puts the filled d bands of Cu too high, so any transitions from them begin too low, in a true metal by some tenths of an eV. r²SCAN misplaces the f levels of La, so the transitions from or to them are unreliable.", "The lowest plasmon is taken as the first energy at which ε₁ rises through zero with an ε₂ under 2, or under 5 if that zero is sharp. The strongest peak of energy loss can lie far higher. Over 8 eV ε₁ often grazes zero, so the plasmon can be many eV wide, and another zero could have counted. Its energy hasn't been tested against measurement."], "structure": {"origin_choice": 2, "cell": {"a": 4.17, "c": 10.226}, "sites": [["La", "2c", 0.25, 0.25, 0.2361], ["Cu", "2a", 0.75, 0.25, 0], ["Cu", "2c", 0.25, 0.25, 0.6398], ["Al", "2b", 0.75, 0.25, 0.5], ["Si", "2c", 0.25, 0.25, 0.875]], "relaxed_in": "r²SCAN", "starting_structure": "a guess, made by putting other elements into another crystal's structure, and relaxing or resizing it with learned potentials"}, "values": {"unscreened_plasma_energy_of_free_electrons_eV": 4.94, "least_unscreened_plasma_energy_over_polarisations_eV": 4.63, "polarisation_of_plasmon_and_onset": "none, as they are those of the mean ε", "lowest_plasmon_eV": 14.45, "interband_onset_eV": null, "reflectance_percent": {"450 nm": 46, "550 nm": 48, "633 nm": 47, "650 nm": 47}, "permittivity_at_633_nm": {"ε1": 1.9, "ε2": 15}, "interband_ε2": {"0.5 eV": 51, "0.75 eV": 31, "1 eV": 21, "1.25 eV": 16, "1.5 eV": 12, "2 eV": 15, "3 eV": 13, "5 eV": 9.2}, "colour_CIELAB": {"L*": 74, "a*": -1, "b*": 1, "C*": 2}, "sunlight_absorbed_by_an_opaque_piece_percent": 43, "daylight_through_a_10_nm_film_percent": 29, "width_of_hyperbolic_range_eV": 0.0, "absorption_of_a_small_sphere_in_water_um2_per_um3": {"400 to 700 nm": 17, "700 to 1350 nm": 8.5}, "mean_interband_ε2_from_800_to_2500_nm": 25}, "ground_state": {"method": "r²SCAN", "program": "dft", "energy_above_hull_meV_per_atom": 4, "magnetic_order": "none"}, "notes_on_the_results": {"notes": ["The free electrons' plasma energy is 4.94 eV (5.1 across c and 4.6 along c). The mean ε₁ first rises through zero at 1.66 eV, but with an ε₂ of 12 that is too damped to count as a plasmon. The lowest zero that is sharp, or has little loss, is the plasmon at 14.45 eV.", "Up to 8 eV, the mean ε₂ of the transitions between bands has a local peak of 15 at 2.2 eV. It is already over 1 at 0.3 eV, the lowest energy that is looked at, so no onset is given. A clear window, in which it stays under 1 just above the plasmon, is looked for only where the plasmon lies under 5 eV.", "At 633 nm, depending on the polarisation, it reflects 49% across c and 44% along c, a contrast of 4 points by the unrounded values.", "Between 0.5 and 5 eV, a small sphere of it in water absorbs with its most prominent peak at 1.60 eV, where its cross-section for each volume is 15 μm² per μm³ and ε is −3.1 + 9.2i for the polarisation that absorbs most. By 5 eV that cross-section has risen further, to 53. The sphere's plasmon needs ε₁ near −3.5 and a small ε₂.", "From 2.92 eV to 3.39 eV, ε₁ is negative for one polarisation and positive for another, and that is the widest of several such stretches. But to count as hyperbolic it has to be larger in size than ε₂ in both, and no such range is 0.05 eV wide. Within that stretch it comes nearest at 3.15 eV, where ε is −1.3 + 14i across c and 0.76 + 12i along c."]}, "run_times": {"this_property": ["r²SCAN single point with independent-particle optics (10 atoms, 384 k-points, 77 empty bands): 40 min on 4 vCPUs (AMD EPYC)."]}}